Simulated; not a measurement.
{"formula": "Pt2SnS6", "space_group": "C2/m", "property": "point defect", "of": {"defect": "F on S's site", "site": ["S", "4i", 0.3257, 0, 0.9016]}, "method": {"name": "r²SCAN+rVV10 supercell at one k-point, searched from several starting structures in PBEsol, corrected for its size, and set against HSE06's band edges", "program": "VASP 6.6.1, with our DFT code for the band edges and the permittivity, and pydefect 0.10.1 for the correction"}, "notes": ["Charges from +1 to −1 were calculated, in a supercell of 54 atoms whose images lie 10.7 Å apart. There, at one mean-value k-point, away from Γ, VASP relaxed 13 defect structures with PBEsol, and then, with r²SCAN+rVV10, the best at each charge that the defect held. A relaxation stops, often at its first step in the second functional, once it is predicted to gain under 4 meV more in the first or 8 meV in the second, and that gain is counted. One that runs out of steps may have up to 50 meV left. The size correction (after Kumagai and Oba) uses a static permittivity of 6.4 to 16.0 by axis. Of three sites it is on the one that is lowest at a charge of +1, by 0.68 and 1.23 eV in PBEsol. Its other charges were started only there, and on another site its levels may differ.", "F₂ is taken as no richer than at 1000 K and 1 bar, and all else is at 0 K.", "The remaining notes are on the crystal's structure and ground state.", "The gap in r²SCAN+rVV10 is typically 20 to 30% too narrow, by our tests."], "caution": "Some of these results are doubtful; see the notes after them.", "structure": {"cell": {"a": 11.417, "b": 3.579, "c": 9.937, "beta": 113.78}, "sites": [["Pt", "4i", 0.3312, 0, 0.6641], ["Sn", "2a", 0, 0, 0], ["S", "4i", 0.0165, 0, 0.2647], ["S", "4i", 0.3206, 0, 0.42], ["S", "4i", 0.3257, 0, 0.9016]], "relaxed_in": "r²SCAN+rVV10", "starting_structure": "a calculated one from the Alexandria database"}, "values": {"host_band_gap_eV": 1.93, "stable_charges": [1, 0, -1], "transition_levels": [{"charges": "+1/0", "above_valence_band_eV": 0.95, "below_conduction_band_eV": 0.98}, {"charges": "0/-1", "above_valence_band_eV": 1.75, "below_conduction_band_eV": 0.18}], "formation_energy_with_fermi_level_at_valence_band_top_eV": {"+1": 0.13, "0": 1.09, "-1": 2.84}, "formation_energy_with_fermi_level_in_mid_gap_eV": 1.09, "growth_for_these_energies": {"favours_the_defect": "most", "chemical_potentials_from_elements_at_0_K_eV": {"F": -3.17, "S": -0.3}, "in_equilibrium_with": ["solid PtS₂ from the Materials Project", "solid Sn₃F₈ from the Materials Project", "solid PtS from the Materials Project"]}, "unpaired_electrons": {"+1": 0, "0": 1, "-1": 0}, "capture_of_a_carrier": {"charge_before": 1, "captures": "electron", "zero_phonon_line_eV": 0.97, "relaxation_energy_eV": 0.71, "mean_phonon_energy_meV": 17, "huang_rhys_factor": 40.6, "classical_barrier_to_nonradiative_capture_eV": 0.03, "emission_peak_if_radiative_eV": null, "emission_width_at_300_K_eV": null}}, "ground_state": {"method": "r²SCAN+rVV10", "program": "our DFT code", "energy_above_hull_meV_per_atom": 0, "magnetic_order": "none"}, "notes_on_the_results": {"notes": ["Aligned by the mean electrostatic potential, HSE06's valence-band top lies 0.27 eV below r²SCAN+rVV10's, and its conduction-band bottom 0.27 eV above r²SCAN+rVV10's, whose gap is 1.39 eV with the supercell's settings. These values leave out spin–orbit coupling, which widens the ground state's gap by 0.02 eV. Unless it is said below, a deep level stays put while those edges move, so its depth changes by that edge's shift.", "At a charge of +1, it has 1 Pt at 2.26 Å and 2 Sn at 2.36 Å, where S had 1 Pt at 2.39 Å and 2 Sn at 2.56 Å, and lies 0.5 Å off the site. At a charge of 0, with one unpaired electron and 82% of the atoms' spin on one Pt and one S, it has 2 Sn at 2.20 Å, where S had 1 Pt at 2.39 Å and 2 Sn at 2.56 Å (of which 1 Pt is now 2.91 Å away), and lies 0.7 Å off the site. At a charge of −1, it has 2 Sn at 2.19 Å, where S had 1 Pt at 2.39 Å and 2 Sn at 2.56 Å (of which 1 Pt is now 3.01 Å away), and lies 0.8 Å off the site.", "At a charge of +1 the defect can capture an electron from the conduction-band bottom, which frees 0.97 eV. The atoms then move, by 4.0 amu^½ Å in mass-weighted distance, and give 0.71 eV to phonons, so the emission peaks at 0.27 eV. Of that relaxation, 0.04 eV is the correction for the cell's size, mostly for the ions' polarisation beyond it. The motion and its forces are only those within the cell. By the forces that set off that motion, the phonons' mean energy is 17 meV, and so the Huang–Rhys factor is 41. That makes the band 0.26 eV wide at half its height in the cold, and 0.46 eV at 300 K. The two states' parabolas cross 0.03 eV up, which is the classical barrier to capture without light. Any error in HSE06's gap passes into these energies. Stiff modes rule the phonons' mean energy, so the Huang–Rhys factor is a lower bound. By these energies so much of what the capture frees goes to phonons that it would hardly give light, so its peak and width are only for information. In our tests in GaN, this method's emission peaks were 0.15 to 0.9 eV too low.", "The level (0/−1) lies inside r²SCAN's own conduction band, and would leave the gap if it moved with that edge to HSE06's. Only the nearest neighbours are listed, so longer bonds may be left out."], "on_the_method": {"known_error": "Twenty donors' levels were 0.15 eV from measured ones on average, but the seven deeper than 0.1 eV were 0.4 off and the worst 1.4; formation energies were 0.5 eV off for Schottky and Frenkel pairs, nearly all in halides, and a like calculation of neutral oxygen vacancies was 0.8 eV off."}}, "run_times": {"this_property": ["Our DFT code, r²SCAN single point, 2 runs (9 atoms): 9 s (54 k-points) and 17 s (240 k-points) on 4 vCPUs (AMD EPYC).", "Our DFT code, r²SCAN single point with band energies, 4 runs (9 atoms, 54 k-points): from 10 s (bands at 15 k-points) to 17 s (bands at 103 k-points) on 4 vCPUs (AMD EPYC), summing to 50 s.", "Our DFT code, HSE06 single point with band energies (9 atoms, 120 k-points, bands at 8 k-points): 2.9 min on 16 vCPUs (Intel Xeon).", "Our DFT code, r²SCAN single point with band energies (9 atoms, 135 k-points, bands at 4 k-points): 14 s on 4 vCPUs (Intel Xeon).", "Our DFT code, r²SCAN DFPT Γ-point phonons, permittivity and Born charges with their ground state (9 atoms, 120 k-points, further k-points of its own for the field's response): 1.8 min on 16 vCPUs (Intel Xeon).", "pydefect, finite-size charge corrections, 13 runs: 2 to 5 s each on 4 vCPUs (Intel Xeon), summing to 40 s.", "Its runs, timed or not, include those on the perfect crystal, and any on an element, but not those behind its hull of competing phases."]}}